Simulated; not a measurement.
{"formula": "Nb4Co5As5", "space_group": "I-4", "property": "elastic stiffness", "method": {"name": "r²SCAN, from the stresses under strains of about 1% with the atoms relaxed, at 0 K", "program": "dft", "known_error": "In our tests of r²SCAN on semiconductors and insulators without moments, the bulk modulus was typically 6% from the measured one (167 crystals), and the shear modulus 4%, mostly too high (57)."}, "notes": ["The constants are the independent ones, in Voigt's notation, with x along a and y in the plane of a and b.", "The first three moduli are a polycrystal's, as Hill's means of Reuss's and Voigt's bounds, and they give the sound speeds and the Debye temperature. The hydrostatic bulk modulus is a single crystal's, in the limit of zero pressure. The minimum conductivity is Cahill's estimate of what vibrations alone would carry in the same solid fully disordered, at high temperature, and isn't the crystal's.", "An elastically stable crystal can still have unstable vibrations.", "The remaining notes are on the crystal's structure and ground state.", "The gap in r²SCAN is typically 20 to 30% too narrow, by our tests."], "structure": {"cell": {"a": 8.86, "c": 5.655}, "sites": [["Nb", "8g", 0.098, 0.2004, 0.2522], ["Co", "2a", 0, 0, 0], ["Co", "8g", 0.106, 0.7093, 0.4871], ["As", "2c", 0, 0.5, 0.25], ["As", "8g", 0.0944, 0.2127, 0.7516]], "relaxed_in": "r²SCAN", "starting_structure": "a calculated one from the Open Quantum Materials Database"}, "values": {"bulk_modulus_GPa": 170, "shear_modulus_GPa": 88.1, "young_modulus_GPa": 225, "poisson_ratio": 0.28, "elastically_stable": true, "elastic_constants_GPa": {"C11": 282, "C12": 111, "C13": 113, "C33": 291, "C44": 91.6, "C66": 84.9, "C16": -1.9}, "density_g_per_cm3": 7.79, "hydrostatic_bulk_modulus_GPa": 170, "bulk_modulus_bounds_GPa": [170, 170], "shear_modulus_bounds_GPa": [88.0, 88.1], "universal_anisotropy_index": 0.01, "bulk_over_shear_modulus": 1.93, "young_moduli_along_x_y_z_GPa": [219, 219, 226], "linear_compressibilities_along_x_y_z_per_TPa": [2.01, 2.01, 1.87], "longitudinal_sound_speed_km_per_s": 6.08, "transverse_sound_speed_km_per_s": 3.36, "mean_sound_speed_km_per_s": 3.75, "debye_temperature_K": 444, "minimum_lattice_thermal_conductivity_W_per_m_K": 1.1}, "ground_state": {"method": "r²SCAN", "program": "dft", "energy_above_hull_meV_per_atom": 0, "magnetic_order": "none"}, "run_times": {"this_property": ["r²SCAN relaxation in a fixed cell for the elastic constants, 4 runs (14 atoms, 96 k-points, 4 steps): 29 to 47 s each on 16 vCPUs (AMD EPYC), summing to 2.5 min."]}}